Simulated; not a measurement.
{"formula": "LiTl", "space_group": "Cmce", "property": "Bader charges", "method": {"name": "r²SCAN, with Bader's analysis of the density", "program": "our DFT code", "known_error": "In our tests on over 100 crystals, our DFT code's and VASP's mean charges of an element differed by 0.01 e in the median, and by about 0.3 e at most, in perchlorates, where our DFT code's match a calculation with all the electrons."}, "notes": ["Sites are numbered by element in the order of the structure's list, and are given only where an element's atoms differ by 0.05 e or more.", "A Bader charge is not an oxidation state: in a salt it's usually smaller, and in an alloy it also counts how the atoms share the space.", "Our own script averages the atoms' charges, and gives any maximum of the density on a bond between two like atoms of a non-metal or metalloid to those atoms.", "Electrons between the atoms, as in an electride, count as an atom's unless the density has a maximum there.", "The values leave out spin–orbit coupling."], "caution": "The crystal's structure or ground state is in some doubt; see the notes after the results.", "structure": {"cell": {"a": 11.557, "b": 11.978, "c": 7.723}, "sites": [["Li", "8d", 0.1536, 0, 0], ["Li", "8e", 0.25, 0.1755, 0.25], ["Li", "8f", 0, 0.1945, 0.9084], ["Tl", "8f", 0, 0.0907, 0.2428], ["Tl", "16g", 0.1417, 0.1228, 0.6013]], "relaxed_in": "r²SCAN", "starting_structure": "a calculated one from the Materials Project"}, "values": {"mean_charges_e": {"Li": 0.86, "Tl": -0.86}, "charges_of_unlike_sites_e": {"Tl1": -1.13, "Tl2": -0.73}, "mean_basin_volumes_Å3": {"Li": 4.2, "Tl": 40.3}}, "ground_state": {"method": "r²SCAN", "program": "our DFT code", "energy_above_hull_meV_per_atom": 86, "magnetic_order": "none"}, "notes_on_the_results": {"notes": ["The remaining notes are on the crystal's structure and ground state.", "The crystal's relaxation moved far from the starting structure.", "The crystal lies 86 meV per atom above another structure of this formula, a measured one (COD 1537705) in space group Pm-3m."]}, "run_times": {"this_property": ["Our DFT code, r²SCAN single point with Bader charges (24 atoms, 180 k-points): 18 s on 16 vCPUs (AMD EPYC)."]}}